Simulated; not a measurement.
{"formula": "V12GaAl3", "space_group": "Pmmm", "property": "altermagnetism and spin splitting", "method": {"name": "r²SCAN", "program": "dft", "known_error": "Its classing of a given order agreed with a second analysis for all 137 antiferromagnets in our tests, so it is as sure as the calculated order and structure."}, "notes": ["In the calculated order, spins are opposed in all of the V2–V2 pairs at 2.38 Å and in all of the V3–V4 pairs at 2.38 Å. An element's sites are numbered as they come in the structure. The real crystal's pattern can be another.", "The remaining notes are on the crystal's structure and ground state.", "r²SCAN can give a metal moments that are too large, or that the real one lacks, and can choose the wrong order."], "caution": "The crystal's structure or ground state is in some doubt; see the notes after the results.", "structure": {"cell": {"a": 4.816, "b": 4.805, "c": 9.579}, "sites": [["V", "2i", 0.2505, 0, 0], ["V", "2j", 0.2534, 0, 0.5], ["V", "2r", 0, 0.5, 0.1242], ["V", "2r", 0, 0.5, 0.3723], ["V", "4v", 0.5, 0.2477, 0.2501], ["Ga", "1f", 0.5, 0.5, 0], ["Al", "1h", 0.5, 0.5, 0.5], ["Al", "2q", 0, 0, 0.25]], "relaxed_in": "r²SCAN", "starting_structure": "a calculated one from the Alexandria database"}, "values": {"is_altermagnet": false, "largest_spin_moment_within_a_sphere_μB": 1.12}, "ground_state": {"method": "r²SCAN", "program": "dft", "energy_above_hull_meV_per_atom": 83, "magnetic_order": "antiferromagnetic"}, "notes_on_the_results": {"notes": ["It isn't an altermagnet, since a translation takes one spin's atoms to the other's, which makes the two spins' bands the same at every k-point. None of the orders that were searched is one.", "The remaining notes are on the crystal's structure and ground state.", "In its magnetic order, a distortion shifts atoms by up to 0.04 Å, which is averaged out in the structure that is given."]}}